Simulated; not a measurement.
{"formula": "Cs3SbS3", "space_group": "P2_13", "property": "surface energy and band edges", "of": {"face": "(1 1 1)", "terminations": ["Cs4S3, with 3 S at 1.25 Å beneath it as cut", "4 Cs, with 3 S at 0.84 Å beneath it as cut"]}, "method": {"name": "r²SCAN+rVV10 on a slab", "program": "dft"}, "notes": ["The cut breaks 13.3 Cs–S (3.41 to 3.88 Å) bonds per nm², for the two new faces together.", "The slab's two sides differ, so its energy and stress are their means, and any pair of numbers is in the order of the terminations.", "The slab is bare and stoichiometric. A learned potential (PET-OMat) chose its cut.", "The values leave out spin–orbit coupling.", "The remaining notes are on the crystal's structure and ground state.", "The gap in r²SCAN+rVV10 is typically 20 to 30% too narrow, by our tests."], "caution": "Some of these results are doubtful; see the notes after them.", "values": {"mean_surface_energy_J_per_m2": null, "ionisation_energy_eV": null, "electron_affinity_eV": null}, "structure": {"cell": {"a": 10.214}, "sites": [["Cs", "4a", 0.0595, 0.0595, 0.0595], ["Cs", "4a", 0.5636, 0.5636, 0.5636], ["Cs", "4a", 0.8197, 0.8197, 0.8197], ["Sb", "4a", 0.279, 0.279, 0.279], ["S", "12b", 0.0515, 0.2582, 0.3467]], "relaxed_in": "r²SCAN+rVV10", "starting_structure": "a calculated one from the Materials Project", "slab": {"atoms": 84, "thickness_A": 17.7, "surface_cell": {"a": 14.45, "b": 14.45, "gamma": 60.0}}}, "ground_state": {"method": "r²SCAN+rVV10", "program": "dft", "energy_above_hull_meV_per_atom": 0, "magnetic_order": "none"}, "notes_on_the_results": {"notes": ["As cut, the slab has an electric field inside, from a polar cut or from charge that passes between its sides, and it wasn't relaxed. Another termination of this face needn't have one. Such a field tilts a slab's levels, and makes its energy depend on its thickness. So its figures are unreliable, and none is given as a value.", "The remaining notes are on the crystal's structure and ground state.", "Learned potentials relaxed some other structures of this formula and put them higher, and DFT didn't calculate them, so one may still be lower."], "on_the_method": {"known_error": "None applies, since it gives no value."}}, "run_times": {"this_property": ["The learned potential PET-OMat, first guess at the structure, which DFT may not use (28 atoms): 16 s on 4 vCPUs (Intel Xeon).", "The learned potential PET-OMat, screening and relaxations of candidate slabs, 4 runs (at most 128 atoms): from 1.9 min (1 face) to 7.8 min (8 faces) on 16 vCPUs (AMD EPYC), summing to 16 min.", "r²SCAN+rVV10 relaxation in a fixed cell, 7 runs (cell with vacuum): from 52 s (56 atoms, 4 k-points, 5 steps) to 3.4 min (84 atoms, 8 k-points, 6 steps) on 16 vCPUs, summing to 13 min.", "r²SCAN+rVV10 relaxation in a fixed cell (140 atoms, 8 k-points, cell with vacuum, 12 steps): 7.7 min on 32 vCPUs (AMD EPYC).", "r²SCAN+rVV10 single point, 5 runs: from 22 s (28 atoms, 12 k-points) to 2.2 min (56 atoms, 4 k-points, cell with vacuum) on 4 vCPUs, summing to 5.0 min.", "r²SCAN+rVV10 single point, 11 runs: from 36 s (56 atoms, 4 k-points, cell with vacuum) to 4.7 min (84 atoms, 16 k-points, cell with vacuum) on 16 vCPUs, summing to 20 min.", "r²SCAN+rVV10 single point, 2 runs (cell with vacuum): 3 s (56 atoms, 4 k-points) and 4 s (84 atoms, 2 k-points) on one H100 GPU.", "r²SCAN+rVV10 single point (140 atoms, 18 k-points, cell with vacuum): 5.3 min on 32 vCPUs (AMD EPYC).", "r²SCAN+rVV10 single point with band energies, 3 runs: from 10 s (28 atoms, 3×3×3 k-mesh, bands at 1 k-point) to 3.2 min (84 atoms, 4 k-points, bands at 12 k-points, cell with vacuum) on 16 vCPUs (AMD EPYC), summing to 6.0 min.", "r²SCAN+rVV10 single point with band energies (140 atoms, 18 k-points, bands at 9 k-points, cell with vacuum): 7.2 min on 32 vCPUs (AMD EPYC).", "r²SCAN+rVV10 single point with band energies (28 atoms, 2×2×2 k-mesh, bands at 1 k-point): 22 s on 4 vCPUs (AMD EPYC).", "HSE06 single point with band energies (28 atoms, 3×3×3 k-mesh, bands at 2 k-points): 57 s on 32 vCPUs (AMD EPYC).", "HSE06 single point, 2 runs (cell with vacuum): 3.1 min (56 atoms, 4 k-points) and 5.7 min (84 atoms, 2 k-points) on 16 vCPUs (AMD EPYC).", "Together these used 29 vCPU-hours and 8 s of an H100.", "These runs were for 6 cuts of its faces together."]}}